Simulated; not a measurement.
{"formula": "Hf6CuZn5", "space_group": "Immm", "property": "optical response and colour of a metal", "method": {"name": "r²SCAN", "program": "dft", "known_error": "In our tests on 21 metals, its reflectance near 633 nm missed the measured one by 4 percentage points in the median, but by 19 to 28 in copper, TiN and AuAl₂, and in an earlier test by 38 in VN."}, "notes": ["The spectrum is that of independent particles, without local fields or spin–orbit coupling. The free electrons' damping isn't calculated, but taken as 0.1 eV. The transitions between bands are smeared by 0.1 eV, and their lifetimes, which would smooth peaks and dips, are left out.", "A reflectance is a flat surface's at normal incidence, and the colour is that of its mirror reflection in daylight. They and ε are means over polarisations. The film is free-standing and has that mean ε, and the sunlight is AM1.5G. The sphere is far smaller than the wavelength, and a value for a range is a mean over photon energy.", "The lowest plasmon is taken as the first energy at which ε₁ rises through zero with an ε₂ under 2, or under 5 if that zero is sharp. The strongest peak of energy loss can lie far higher. Over 8 eV ε₁ often grazes zero, so the plasmon can be many eV wide, and another zero could have counted. Its energy hasn't been tested against measurement."], "structure": {"cell": {"a": 4.622, "b": 6.553, "c": 13.865}, "sites": [["Hf", "4g", 0, 0.2464, 0], ["Hf", "8l", 0, 0.2519, 0.3347], ["Cu", "2b", 0, 0.5, 0.5], ["Zn", "2c", 0.5, 0.5, 0], ["Zn", "4i", 0, 0, 0.1674], ["Zn", "4j", 0.5, 0, 0.3333]], "relaxed_in": "r²SCAN", "starting_structure": "a calculated one from the Alexandria database"}, "values": {"unscreened_plasma_energy_of_free_electrons_eV": 3.13, "least_unscreened_plasma_energy_over_polarisations_eV": 2.95, "polarisation_of_plasmon_and_onset": "none, as they are those of the mean ε", "lowest_plasmon_eV": 15.1, "interband_onset_eV": null, "reflectance_percent": {"450 nm": 54, "550 nm": 55, "633 nm": 54, "650 nm": 54}, "permittivity_at_633_nm": {"ε1": 4.6, "ε2": 24}, "interband_ε2": {"0.5 eV": 12, "0.75 eV": 29, "1 eV": 30, "1.25 eV": 28, "1.5 eV": 30, "2 eV": 24, "3 eV": 14, "5 eV": 8.8}, "colour_CIELAB": {"L*": 79, "a*": -1, "b*": 1, "C*": 1}, "sunlight_absorbed_by_an_opaque_piece_percent": 45, "daylight_through_a_10_nm_film_percent": 20, "width_of_hyperbolic_range_eV": 0.0, "absorption_of_a_small_sphere_in_water_um2_per_um3": {"400 to 700 nm": 14, "700 to 1350 nm": 4.1}, "mean_interband_ε2_from_800_to_2500_nm": 27}, "ground_state": {"method": "r²SCAN", "program": "dft", "energy_above_hull_meV_per_atom": 34, "magnetic_order": "none"}, "notes_on_the_results": {"notes": ["The free electrons' plasma energy is 3.13 eV (3.2 along a, 3.2 along b and 2.9 along c). The mean ε₁ first rises through zero at 0.49 eV, but with an ε₂ of 19 that is too damped to count as a plasmon. The lowest zero that is sharp, or has little loss, is the plasmon at 15.10 eV.", "Up to 8 eV, the mean ε₂ of the transitions between bands has a local peak of 31 at 0.9 eV. It is already over 1 at 0.3 eV, the lowest energy that is looked at, so no onset is given. A clear window, in which it stays under 1 just above the plasmon, is looked for only where the plasmon lies under 5 eV.", "The absorption of a small sphere of it in water has no strong, clear peak between 0.5 and 5 eV, but rises to 56 μm² per μm³ by 5 eV. The sphere's plasmon needs ε₁ near −3.5 and a small ε₂.", "From 6.68 eV to 6.80 eV, ε₁ is negative for one polarisation and positive for another, and that is the widest of several such stretches. But to count as hyperbolic it has to be larger in size than ε₂ in both, and no such range is 0.05 eV wide. Within that stretch it comes nearest at 6.72 eV, where ε is −0.02 + 5.6i along a, 0.22 + 6.0i along b and 0.05 + 5.7i along c."]}, "run_times": {"this_property": ["r²SCAN single point with independent-particle optics (12 atoms, 320 k-points, 160-point k-mesh for the optics, 211 bands, k·p interpolation between the k-points): 3.5 min on 4 vCPUs (Intel Xeon)."]}}